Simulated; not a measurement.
{"series": "dissociative adsorption, as the face changes (reaction: GaCl₃(g) → GaCl₂* + Cl*; crystal: Ge; cover of the other sites: H)", "what_changes": "the face", "about": "These values are gathered from the members' own records, and the series may have further members that aren't given here. A pair of members is compared in the methods that have both. The methods disagree on it if two put it in opposite orders, each by more than any stated margin, and it's otherwise too close to tell if one is within that margin. Signs are counted likewise. A percentage is null where the mean size is within the margin. Agreement between methods doesn't show that they're right.", "quantities": [{"quantity": "the reaction energy, in eV", "methods_and_checks": [{"for": ["(001)-2×1, at the two atoms of one dimer (bare Ge and bare Ge)"], "about": "Plane-wave PAW DFT on slabs in the DFT code, with no zero-point terms. A learned potential proposed the structures, r²SCAN+rVV10 converged them, and any other method is a single point on those. This sort of step missed our check against measurements. Against 3 measured activation energies of hydrides' and HCl's sticking on Si(001) and Ge(001), with zero-point terms added and the lowest of our mechanisms for each, r²SCAN+rVV10 was off by 0.33 eV on average (98% of their mean size), and too low in each. On the same structures the error was 0.26 eV (77%) in HSE06-D3(BJ), 0.21 eV (62%) in rev-vdW-DF2, 0.19 eV (57%) in RPBE. An apparent activation energy of sticking is only a rough measure of the saddle's energy from the gas. RPBE has no dispersion term, so can put a state that dispersion binds, as it does a large adsorbed molecule, far too high. The methods' agreement is therefore also counted without it. A value “on a cluster” is a hybrid's on the slab, corrected to the named method on a cluster that is cut from it, and so isn't independent of that hybrid's."}, {"for": ["(110), at two bonded surface atoms (bare Ge and bare Ge)"], "about": "Plane-wave PAW DFT on slabs in the DFT code, with no zero-point terms. A learned potential proposed the structures, r²SCAN+rVV10 converged them, and any other method is a single point on those. This sort of step missed our check against measurements. Against 3 measured activation energies of hydrides' and HCl's sticking on Si(001) and Ge(001), with zero-point terms added and the lowest of our mechanisms for each, r²SCAN+rVV10 was off by 0.33 eV on average (98% of their mean size), and too low in each. On the same structures the error was 0.26 eV (77%) in HSE06-D3(BJ), 0.21 eV (62%) in rev-vdW-DF2, 0.19 eV (57%) in RPBE. An apparent activation energy of sticking is only a rough measure of the saddle's energy from the gas. RPBE has no dispersion term, so can put a state that dispersion binds, as it does a large adsorbed molecule, far too high. The methods' agreement is therefore also counted without it."}], "members": [{"member": "(001)-2×1, at the two atoms of one dimer (bare Ge and bare Ge)", "r²SCAN+rVV10": -2.1, "HSE06-D3(BJ)": -2.28, "rev-vdW-DF2": -1.81, "RPBE": -1.21}, {"member": "(110), at two bonded surface atoms (bare Ge and bare Ge)", "note": "Its own record lists a doubt.", "r²SCAN+rVV10": -2.06, "HSE06-D3(BJ)": -2.27, "rev-vdW-DF2": -1.72, "RPBE": -0.94}], "agreement": {"margin": 0.03, "all methods but RPBE": {"on_each_member's_sign": {"agree": 2, "disagree": 0}, "on_each_pair's_order": {"agree": 0, "disagree": 0, "too_close_to_tell": 1}}, "all methods": {"on_each_member's_sign": {"agree": 2, "disagree": 0}, "on_each_pair's_order": {"agree": 0, "disagree": 0, "too_close_to_tell": 1}}, "HSE06-D3(BJ) against r²SCAN+rVV10": {"on_each_member's_sign": {"agree": 2, "disagree": 0}, "on_each_pair's_order": {"agree": 0, "disagree": 0, "too_close_to_tell": 1}, "mean_difference": -0.195, "mean_absolute_difference_as_percent_of_the_mean_size": 9.4, "mean_absolute_difference_in_changes_between_members_as_percent_of_their_mean_size": 75.0}, "rev-vdW-DF2 against r²SCAN+rVV10": {"on_each_member's_sign": {"agree": 2, "disagree": 0}, "on_each_pair's_order": {"agree": 1, "disagree": 0}, "mean_difference": 0.315, "mean_absolute_difference_as_percent_of_the_mean_size": 15.1, "mean_absolute_difference_in_changes_between_members_as_percent_of_their_mean_size": 125.0}, "RPBE against r²SCAN+rVV10": {"on_each_member's_sign": {"agree": 2, "disagree": 0}, "on_each_pair's_order": {"agree": 1, "disagree": 0}, "mean_difference": 1.01, "mean_absolute_difference_as_percent_of_the_mean_size": 48.3, "mean_absolute_difference_in_changes_between_members_as_percent_of_their_mean_size": 575.0}}}]}